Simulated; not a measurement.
{"film": "Rh", "face": "Rh(111)", "precursor": "RhCl3", "co_reactants": ["O2", "NH3"], "about": "A calculated cycle of thermal atomic layer deposition (ALD), in growth on one face of the film itself, so it says nothing of nucleation on another material. Its values are calculated, and use a measurement only where they say so. The precursor and the process may never have been tried, and volatility wasn't calculated. * marks an adsorbed species, (g) a gas and (s) a solid. Formulas show which atoms are joined, and no multiple bonds.", "caveat": "In rev-vdW-DF2's tests of this slab with Cl, CO and an adatom, a finer k-mesh than the energies' moved an energy of adsorption by up to 0.01 eV (0.6%), a wider cell (where the site was the same) by 0.04 eV (2.1%), and more held layers by 0.06 eV (3.0%), where the percentages are of those energies' mean size. The clean slab has no moment in rev-vdW-DF2, but r²SCAN+rVV10 has a magnetic state that is 3 meV an atom lower, which isn't used.", "series": ["Thermal ALD on Rh(111) with O2 and then NH3, in which the metal's precursor changes", "Thermal ALD on Rh(111) from RhCl3, in which the co-reactant changes", "Thermal ALD from RhCl3 and O2 and then NH3, in which the film or its face changes"], "conditions": "RhCl3 at 10 Pa for 2 s, then O2 at 100 Pa for 10 s, then NH3 at 100 Pa for 10 s, each followed by 5 s in vacuum. Single RhCl3 units are in equilibrium with larger molecules, which are taken to land as such units with no barrier.", "method": {"slab": "The slab was cut from the crystal at rev-vdW-DF2's lattice (a = 3.811 Å), and is 6.6 Å thick, with its lowest 50% of atoms held.", "dft": "Plane-wave PAW DFT in our DFT code. Each adsorbed fragment and each step was calculated alone on a slab about 11 to 14 Å wide. Learned potentials proposed poses and paths, and rev-vdW-DF2 gave the structures and the adsorbates' harmonic vibrations. r²SCAN+rVV10, optB88-vdW and RPBE are single points on those. optB88-vdW is close kin to rev-vdW-DF2, so their agreement shows little. RPBE has no dispersion, and can leave a molecule unbound on those structures, which acts as a false barrier to its landing, so its kinetics means little for bulky precursors.", "network": "The steps were listed by rule: the loss of each ligand, the scissions of small fragments, chosen transfers of H and of ligands, and the ways to volatile products. A step outside that list may be faster. A metal complex or silane that any of our cycles doses is taken only in the pose in which it lands, even where a step makes it on the face. Some have a form that is lower by 0.2 to about 2 eV, so such a step can be far too slow.", "rates": "Harmonic transition-state theory, on the adsorbates' own modes less a saddle's lowest, with those under 50 cm⁻¹ raised to that, and ideal gases with their full entropy. There's no tunnelling, and equivalent paths count once. Diffusion and a molecule's landing in its adsorbed state are assumed to have no barrier. An atom joins or leaves a solid, with no barrier, as a bare adatom. On a flat face a lone one usually lies well above the solid, so the last ligand may leave more easily at a real step or island. A metal atom can also do so with one of the face's O, as at a kink, and in a further run with one halogen. Either can give etching, which may or may not be real. Where DFT's layers of a compound film's own elements, or of Al or Zn, gather into islands, atoms also pass straight between those and the solids, which can speed etching as well as growth, though a step's values are a lone adatom's. Other atoms first have to leave theirs.", "simulation": "Our own mean-field rate equations, with 15 sites a nm² and nothing fitted to measurements, ran from the clean face for up to 100 cycles. Residues can go on building up for thousands, so even a growth that isn't marked as still changing may later fall, or stop. By-products never return, one with a metal, Si or B but no C or H leaves no faster than its vapour pressure in that functional allows (where it isn't also a reactant, and the calculated solids and 100 Pa of O2 can make it up; RPBE's is often many powers of ten above the others', and can give false etching), and the face keeps its structure. In a cycle, residues stay on top and block the face, and a solid that their chemical potentials favour is only noted. The precursor was also run by itself, on the steps that all its cycles on this face share, and once more with its metal's carbides, nitrides, oxides and phosphides free to grow and one atomic layer of the film within reach. Any carbon of its own can also become graphite, with no barrier, in a third such run, and in no other. In those three its own O, and its N except on a nitride, are crowded as its other fragments are. No other solid has a surface of its own, so the model can miss the growth of an oxide that ends a real window. The cycles ended sooner only where they repeated exactly, or were very slow to integrate. Any others are marked as still changing if their deposit varied by over 5% plus 0.005 atoms a nm² in the last 30, unless they swing. A swing's mean can depend on the time steps. Bare foreign adatoms that are under 1e-20 a site name no solid, unless the face also holds islands of them, or bare carbon chains.", "crowding": "A fragment's binding weakens as in DFT's layers of it, or of one with the same two or more atoms other than H, and steeply beyond the densest, which a small cell can make too sharp for a large ligand. Any other, and NH3, is raised by the layer's spreading pressure times its van der Waals footprint, and if it's volatile by at most its binding. Any attraction in DFT's layers is left out, unless single atoms gather into islands. A gas with a calculated vapour pressure counts as volatile above 1e-4 Pa, a sharp switch that can itself start or stop the growth. Only this cycle's own layers lend their curves, so another cycle on this face may crowd the same fragment differently. A molecule that may lie on top of the layer takes almost no room, so one that evaporates slowly can pile up past a layer. A metal complex's saddle is raised as its reactants are, and any other by the mean of its two sides. There are no hydrogen bonds between unlike species, so NH3 and H2O are hindered too much. In 5678 of our rev-vdW-DF2 calculations of a fragment or a saddle in a layer of another, made after this rule was chosen, the mean rise was 0.52 eV, and 0.80 eV by this rule, whose mean error was 0.50 eV (77% of the rises' mean size). 40% of those layers were of O, CO, Cl or F, and 75% on pure metals. A full layer can jam, since a step's products need their whole size in it, which can give a false lack of growth. Growth can be very sensitive to those sizes: making one residue 7% smaller cut one cycle's a hundredfold, and giving fragments that differ only in H their own sizes, in place of one, moved some onsets by over 200 K, in several functionals alike. The model also assumes that H crowds only H, that bare metal atoms crowd only each other, that a co-reactant's own O, N, halogen, Si, B, Al or Zn species crowd only each other (but for O beside a halide or oxide precursor), and that all the rest crowd each other. In DFT's layers those groups do crowd each other. The assumption stands in for a real layer's defects and for reactions on top of it, so the groups' amounts can add up to more than a real face holds. One further run has a single group."}, "checks_against_measurements": ["This model missed our pass mark against published processes (70% of each outcome right, and temperatures within 50 K, better than guessing their median and 75% in order). So did an earlier version, whose cases guided its changes. It ran at its own doses, on flat faces, and is fitted to no case, but wasn't built blind to any. Growth counted, self-limited or not, at any temperature that the paper tried, unless one foreign solid stayed favoured. The figures are rev-vdW-DF2's. Its new cases are too few for a pass. Of 6 processes that grew the metal, it grew it in 3, but all of those are just old cases with one more dose. In 6 that grew an oxide or a nitride, it grew no metal, but nothing else either. For 7 precursors, its temperatures of decomposition were a mean 219 K from the published ones (42% of the absolute temperature; +162 K with its sign), or 120 K (23%; +40 K) if their carbon can become graphite, against 85 K for guessing their median. Many of the published ones are only upper bounds, and one is disputed. On the old cases, which are no test of the changes, it grew the metal in 19 of the 24 that did (RPBE in 4, and rev-vdW-DF2 in 2 if every adsorbate crowds every other), and wrongly in 3 of the 11 that didn't. It was off by 78 K (16%; +58 K) in 18 lowest reported temperatures of growth, against 47 K for guessing, and by 267 K (50%; +255 K) in 8 of decomposition, or 126 K (24%; +37 K) with graphite, against 86 K. Temperatures outside 50 to 650 °C count as those ends, and without graphite 9 of the 15 precursors didn't decompose below 650 °C. Most of the processes that grew the metal burn the ligands of Ru, Rh or Ir, and none confirms the model's growth from a chloride, or of a silicide or an aluminide.", "Against the tabulated enthalpies of 26 whole reactions of 12 precursors (halides, carbonyls and RuO₄), for each molecule of precursor, the mean absolute error was 1.57 eV (47% of the mean size) in rev-vdW-DF2, 1.59 (47%) in r²SCAN+rVV10, 1.94 (57%) in optB88-vdW and 1.76 (52%) in RPBE. Every one was too far uphill in every method, so the methods' spread doesn't show this error. VASP repeated three of them in all but RPBE, and was a further 0.05 to 0.36 eV uphill (2% to 13% of the error). In rev-vdW-DF2, 93 differences between them of over 0.3 eV (5.1 on average) were 15% off, and 95% had the right sign. So rev-vdW-DF2 missed our pass mark (0.5 eV and 15%). For 3 that burn two precursors' ligands, the mean absolute error was 5.53 eV (8.9% of the mean size) in rev-vdW-DF2, 4.46 (7.1%) in r²SCAN+rVV10, 5.67 (9.1%) in optB88-vdW and 4.88 (7.8%) in RPBE. So rev-vdW-DF2 missed our pass mark (the same).", "Against 15 barriers of small molecules on Ru, Rh, Ir and NiAl, derived from measurements (three are those of functionals that match molecular beams, one of them RPBE), the mean absolute error was 0.41 eV (46% of the mean size) in rev-vdW-DF2, 0.50 (55%) in r²SCAN+rVV10, 0.35 (39%) in optB88-vdW and 0.16 (18%) in RPBE. On average rev-vdW-DF2 put the 7 from the gas 0.56 eV (77%) too low, the 5 splittings on the surface 0.29 eV (31%) too low and the 3 recombinations 0.28 eV (22%) too high. In rev-vdW-DF2, 29 differences between them of over 0.2 eV (0.87 on average) were 58% off, and 86% had the right sign. So rev-vdW-DF2 missed our pass mark (0.2 eV and 25%, with differences under 50% off and 85% right in sign). RPBE met it. Trends between faces are barely tested. No measured case had a halogen, a precursor or a large ligand, or was on Mo or a silicide.", "Against 9 binding energies of H, O and small molecules on Ru, Rh and Ir, derived from measurements, the mean absolute error was 0.33 eV (29% of the mean size) in rev-vdW-DF2, 0.49 (43%) in r²SCAN+rVV10, 0.33 (29%) in optB88-vdW and 0.29 (25%) in RPBE. In rev-vdW-DF2, all of them were too strong. RPBE's error is mostly that of NH₃ and two alkanes, which it binds too weakly or not at all. In rev-vdW-DF2, 7 differences between them of over 0.2 eV (0.61 on average) were 25% off, and 100% had the right sign. So rev-vdW-DF2 missed our pass mark (0.2 eV and 25%, with differences under 50% off and 85% right in sign). Trends between faces are barely tested. No measured case had a halogen, a precursor or a large ligand, or was on Mo or a compound."], "this_network": {"fragments": 26, "steps": {"with a saddle": 32, "with no saddle on their lowest proposed path": 2, "with an estimated top": 4, "dropped, since a fragment of theirs falls apart by itself": 1, "left out for want of a value": 1}, "layers": 9, "left_out": ["NH3* + Cl* → NH2* + HCl*"]}, "how_steps_are_given": "Each functional's list is the reaction energy and the barrier (electronic, in eV), and log10 of the rate constant per second at 200, 300 and 400 °C. All are for the bare face, and count from reactants that lie apart, so crowding changes them. A rate is the constant times each reactant's coverage, and a landing's is for one site at its dose's pressure. The bonds and the prefactor are rev-vdW-DF2's, and the prefactor goes with the electronic barrier at 300 °C. The lists of fastest steps rank only scissions, chosen transfers and desorption, and not additions or most other reverse steps, which may be faster.", "cycle": {"simulation": "rev-vdW-DF2's at 275 °C", "outcome": "unlimited growth, with solid RhO2 favoured", "its last cycle's balance for each Rh atom, to two figures, without traces but with side reactions, which an endless supply of gas can make huge": "1.2 [RhCl3]2(g) + 11 O2(g) + 15 NH3(g) → Rh(s) + 1.5 RhCl3(g) + 1.5 Cl2(g) + 7.3 N2(g) + 0.1 NO(g) + 22 H2O(g)", "doubt": "For its gases to leave at 275 °C, the model's crowding has to weaken their binding: RhCl3's by at least 2.8 eV and Cl2's by at least 2.5 eV. On a real face they may stay, or react in another way.", "route": "One closed route along that cycle's net flows, for one unit of Rh. Others run beside it, so its net reaction needn't be the balance. On balance this route takes up no O2 and NH3.", "net": {"reaction": "1/2 [RhCl3]2(g) → Rh(s) + 3/2 Cl2(g)", "electronic energy, and free energy at 200, 300 and 400 °C with each gas at 1 bar, in eV": {"rev-vdW-DF2": [0.88, 0.34, 0.24, 0.14], "r²SCAN+rVV10": [1.26, 0.71, 0.61, 0.51], "optB88-vdW": [1.01, 0.47, 0.37, 0.27], "RPBE": [1.12, 0.58, 0.48, 0.37]}, "agreement": "The functionals agree on the sign at 300 °C, where they differ by up to 0.37 eV, or 87% of its mean size.", "by_other_methods": {"about": "Enthalpy at 298 K, partly from measurement. The gases and the solid's free atoms are in each method, in Gaussians, with rev-vdW-DF2's vibrations. The atoms condense by their elements' measured enthalpies of sublimation (CRC Handbook, 2000), and a compound forms from its elements in rev-vdW-DF2. It has no spin–orbit coupling, whose lowering of a heavy atom would put deposition further downhill. No rate or simulation uses it. Against the tabulated enthalpies of 12 reductions of gaseous halides and oxides by H₂, the mean absolute error was 0.46 eV (20% of the mean size) in ωB97M-V, 0.55 (23%) in ωB97M(2) and 0.35 (15%) in CCSD(T). So ωB97M-V missed our pass mark (0.5 eV and 15%). On the 26 reactions by which the slabs' methods were checked, the mean absolute error was 0.72 eV (21% of the mean size) in ωB97M-V, 0.85 (25%) in ωB97M(2) and 0.32 (9.4%) in CCSD(T). On the 3 that burn ligands, the mean absolute error was 1.68 eV (2.7% of the mean size) in ωB97M-V, 1.68 (2.7%) in ωB97M(2) and 0.32 (2.1%) in CCSD(T) (on the 1 that gave a value). No scored case had Rh or Ir.", "enthalpy_at_25_°C_eV": {"CCSD(T)": 0.45, "ωB97M-V": 0.31, "ωB97M(2)": 0.72}}}, "doses": [{"dose": "RhCl3", "sum": "1/2 [RhCl3]2(g) → Rh(s) + 3 Cl*", "steps": [{"step": "[RhCl3]2(g) → 2 RhCl3*", "times": "1/2", "rev-vdW-DF2": [-7.93, 0.0, 3.6, 3.5, 3.3], "r²SCAN+rVV10": [-8.68, 0.0, 3.6, 3.5, 3.4], "optB88-vdW": [-7.87, 0.0, 3.6, 3.5, 3.3], "RPBE": [-4.94, 0.0, 2.7, 0.6, -0.9]}, {"step": "RhCl3* → RhCl2* + Cl*, with no saddle by assumption", "note": "Many starts of RhCl3* fell apart as they relaxed on the learned potential PET-MAD, so the simulation lets it split and rejoin with no saddle, beside any path that has one. DFT didn't test that.", "reaction_energy_eV": {"rev-vdW-DF2": -0.32, "r²SCAN+rVV10": -0.42, "optB88-vdW": -0.25, "RPBE": -0.26}}, {"step": "RhCl2* → RhCl* + Cl*", "rev-vdW-DF2": [0.17, 0.32, 9.2, 9.8, 10.2], "r²SCAN+rVV10": [0.16, 0.32, 9.2, 9.8, 10.2], "optB88-vdW": [0.18, 0.31, 9.3, 9.9, 10.3], "RPBE": [0.17, 0.29, 9.5, 10.1, 10.5], "bonds_at_the_saddle": "Rh–Cl 3.07 Å", "log10_prefactor": 12.6}, {"step": "RhCl* → Rh* + Cl*", "rev-vdW-DF2": [-0.02, 0.23, 10.1, 10.5, 10.8], "r²SCAN+rVV10": [-0.03, 0.24, 10.0, 10.4, 10.8], "optB88-vdW": [0.03, 0.26, 9.7, 10.2, 10.6], "RPBE": [0.07, 0.32, 9.2, 9.7, 10.2], "bonds_at_the_saddle": "Rh–Cl 2.86 Å", "log10_prefactor": 12.5}, {"step": "Rh* → Rh(s)", "reaction_energy_eV": {"rev-vdW-DF2": -1.55, "r²SCAN+rVV10": -1.62, "optB88-vdW": -1.47, "RPBE": -1.36}}]}, {"dose": "O2", "sum": "3 Cl* → 3/2 Cl2(g)", "steps": [{"step": "2 Cl* → Cl2(g)", "times": "3/2", "note": "No minimum was found for Cl2*, whose pieces stand for it.", "rev-vdW-DF2": [4.38, 4.38, -30.0, -22.0, -16.4], "r²SCAN+rVV10": [5.01, 5.01, -36.7, -27.6, -21.2], "optB88-vdW": [4.31, 4.31, -29.2, -21.4, -15.9], "RPBE": [3.31, 3.31, -18.7, -12.7, -8.5], "log10_prefactor": 16.4}]}]}, "competing_reactions": {"fastest_steps_of_each_reactant_and_ligand": {"RhCl3*": [{"step": "RhCl3* → RhCl2* + Cl*, with no saddle by assumption", "values": "as above"}, {"step": "RhCl3* → RhCl2* + Cl*", "rev-vdW-DF2": [-0.32, 0.36, 7.6, 8.3, 8.8], "r²SCAN+rVV10": [-0.42, 0.28, 8.5, 9.1, 9.4], "optB88-vdW": [-0.25, 0.37, 7.6, 8.2, 8.7], "RPBE": [-0.26, 0.42, 7.0, 7.8, 8.4], "bonds_at_the_saddle": "Rh–Cl 2.40 Å", "log10_prefactor": 11.5}, {"step": "RhCl3* + H* → RhCl2* + HCl*", "note": "Its top isn't a converged saddle, but is held where a learned potential's was.", "rev-vdW-DF2": [1.2, 1.29, -0.1, 2.4, 4.1], "r²SCAN+rVV10": [1.31, 1.43, -1.6, 1.1, 3.1], "optB88-vdW": [1.18, 1.23, 0.6, 2.9, 4.6], "RPBE": [1.02, 1.02, 3.2, 5.1, 6.5], "log10_prefactor": 13.7}, {"step": "RhCl3* → RhCl3(g)", "rev-vdW-DF2": [4.92, 4.92, -34.0, -25.0, -18.8], "r²SCAN+rVV10": [5.32, 5.32, -38.2, -28.5, -21.7], "optB88-vdW": [4.88, 4.88, -33.6, -24.7, -18.5], "RPBE": [3.1, 3.1, -14.5, -9.0, -5.1], "log10_prefactor": 18.2}], "O2*": [{"step": "O2* → 2 O*", "rev-vdW-DF2": [-2.72, 0.09, 12.3, 12.4, 12.5], "r²SCAN+rVV10": [-2.93, 0.15, 11.6, 11.9, 12.0], "optB88-vdW": [-2.72, 0.08, 12.4, 12.5, 12.6], "RPBE": [-2.58, 0.11, 12.0, 12.2, 12.3], "bonds_at_the_saddle": "O–O 1.65 Å", "log10_prefactor": 13.2}, {"step": "O2* → O2(g)", "rev-vdW-DF2": [1.7, 1.7, -1.0, 2.1, 4.2], "r²SCAN+rVV10": [1.71, 1.71, -1.1, 2.0, 4.1], "optB88-vdW": [1.73, 1.73, -1.3, 1.8, 3.9], "RPBE": [0.92, 0.92, 7.3, 8.9, 10.0], "log10_prefactor": 17.0}], "NH3*": [{"step": "NH3* → NH3(g)", "rev-vdW-DF2": [1.14, 1.14, 4.3, 6.2, 7.5], "r²SCAN+rVV10": [1.26, 1.26, 3.0, 5.1, 6.5], "optB88-vdW": [1.13, 1.13, 4.4, 6.2, 7.5], "RPBE": [0.59, 0.59, 10.1, 11.0, 11.6], "log10_prefactor": 16.2}, {"step": "NH3* + O* → NH2* + OH*", "rev-vdW-DF2": [0.42, 1.04, 2.2, 4.0, 5.2], "r²SCAN+rVV10": [0.34, 1.04, 2.1, 3.9, 5.2], "optB88-vdW": [0.44, 1.03, 2.2, 4.0, 5.3], "RPBE": [0.59, 1.06, 1.9, 3.7, 5.0], "bonds_at_the_saddle": "N–H 2.11 Å, H–O 0.99 Å", "log10_prefactor": 13.1}, {"step": "NH3* + NH* → 2 NH2*", "rev-vdW-DF2": [0.42, 1.15, 1.4, 3.3, 4.6], "r²SCAN+rVV10": [0.39, 1.19, 1.0, 2.9, 4.3], "optB88-vdW": [0.41, 1.15, 1.4, 3.3, 4.6], "RPBE": [0.48, 1.18, 1.1, 3.1, 4.4], "bonds_at_the_saddle": "N–H 1.21 Å, H–N 1.38 Å", "log10_prefactor": 13.4}, {"step": "NH3* → NH2* + H*", "rev-vdW-DF2": [0.13, 1.37, -0.7, 1.6, 3.2], "r²SCAN+rVV10": [0.05, 1.38, -0.8, 1.5, 3.1], "optB88-vdW": [0.19, 1.42, -1.3, 1.1, 2.7], "RPBE": [0.29, 1.52, -2.3, 0.2, 2.0], "bonds_at_the_saddle": "N–H 1.43 Å", "log10_prefactor": 13.6}]}, "the_precursor_alone": {"about": "One dose and purge of the precursor on the clean face at 400 °C, in rev-vdW-DF2's simulation.", "gases_given_off_less_taken_up_per_nm2": {"Cl2(g)": 120, "[RhCl3]2(g)": -34, "RhCl3(g)": -18, "Cl(g)": 0.0066}, "left_on_each_nm2": {"Cl*": 7.1}, "doubt": "For its gases to leave at 400 °C, the model's crowding has to weaken their binding: Cl2's by at least 2.1 eV. On a real face they may stay, or react in another way.", "one_of_its_routes": "[RhCl3]2(g) → 2 Rh(s) + 3 Cl2(g)", "steps": [{"step": "[RhCl3]2(g) → 2 RhCl3*", "values": "as above"}, {"step": "RhCl3* → RhCl2* + Cl*, with no saddle by assumption", "times": "2", "values": "as above"}, {"step": "RhCl2* → RhCl* + Cl*", "times": "2", "values": "as above"}, {"step": "RhCl* → Rh* + Cl*", "times": "2", "values": "as above"}, {"step": "2 Cl* → Cl2(g)", "times": "3", "values": "as above"}, {"step": "Rh* → Rh(s)", "times": "2", "values": "as above"}]}, "by_thermodynamics": {"about": "Each reactant's most favourable overall reaction by itself or with the film, whatever its rate, among the calculated solids and this network's gases, by rev-vdW-DF2's free energy at 300 °C.", "RhCl3": "none", "O2": {"reaction": "Rh(s) + O2(g) → RhO2(s)", "electronic energy, and free energy at 200, 300 and 400 °C with each gas at 1 bar, in eV": {"rev-vdW-DF2": [-2.83, -1.84, -1.65, -1.45], "r²SCAN+rVV10": [-3.03, -2.04, -1.85, -1.66], "optB88-vdW": [-3.05, -2.07, -1.87, -1.68], "RPBE": [-1.83, -0.85, -0.65, -0.46]}, "agreement": "The functionals agree on the sign at 300 °C, where they differ by up to 1.22 eV, or 81% of its mean size."}, "NH3": {"reaction": "NH3(g) → 3/2 H2(g) + 1/2 N2(g)", "electronic energy, and free energy at 200, 300 and 400 °C with each gas at 1 bar, in eV": {"rev-vdW-DF2": [0.84, -0.01, -0.12, -0.24], "r²SCAN+rVV10": [0.99, 0.14, 0.03, -0.09], "optB88-vdW": [0.77, -0.08, -0.19, -0.31], "RPBE": [0.8, -0.05, -0.16, -0.28]}, "agreement": "The functionals disagree on the sign at 300 °C, where they differ by up to 0.22 eV, or 176% of its mean size."}}, "decomposition_in_the_gas": {"method": "Single points in Gaussian bases in our DFT code, on PBE0-D3(BJ) structures, for the single steps that a search with the learned potential OrbMol-v2 found likeliest. Saddles have transition-state theory's rates, and bonds that break without one a ceiling, from rejoining at every collision. The rates are for 10 Pa of the vapour in 100 Pa of N2, and are forward ones alone, so less is lost where the products rejoin. Surfaces, chains and routes of several steps aren't counted, and can be far faster. Against 5 measured rates of silanes' and aluminium alkyls' eliminations at high pressure, the rates were off by a mean factor of 18.1 in ωB97M-V, 19.8 in PBE0-D3(BJ) and 86.0 in r²SCAN-D4. As free-energy barriers, in ωB97M-V, 8 differences between them of over 0.2 eV (0.68 on average) were 29% off, and 100% had the right sign. So ωB97M-V missed our pass mark (tenfold, with differences under 50% off and 85% right in sign). No transition metal's rate was checked, nor the slowing at low pressure. These rates aren't in the simulation.", "RhCl3": {"fastest_at_400_°C": "RhCl3 → RhCl2 + Cl", "doubts": ["These are the rates of the route through single RhCl3 alone, and neither the vapour's rate nor a ceiling on it: at 300 °C it's mostly oligomers, which may decompose far faster by themselves.", "Some of these results are doubtful; see the notes after them."], "log10 of the calculated channels' forward rate per second at 200, 300 and 400 °C": {"ωB97M-V": [-12.2, -7.0, -3.5], "PBE0-D3(BJ)": [-12.3, -7.2, -3.6], "r²SCAN-D4": [-15.4, -9.7, -5.8], "ωB97M(2)": [-15.4, -9.7, -5.7], "CCSD(T)": [-13.5, -8.1, -4.4]}, "notes_on_the_results": {"doubts": ["The splitting of Rh2Cl6 isn't counted as decomposition. In ωB97M-V, under 0.1% of the formula units in 10 Pa are single RhCl3 at 100 °C, and 17.1% at 400 °C. The total lacks their reactions with each other, and the oligomers' own channels.", "The fastest channel, RhCl3 → RhCl2 + Cl, needs a change of spin, so its real rate may be lower by many powers of ten."]}}, "O2": {"fastest_at_400_°C": "O2 → 2 O", "log10 of a ceiling on the calculated channels' forward rate per second at 200, 300 and 400 °C": {"ωB97M-V": [-48.3, -38.7, -32.0], "PBE0-D3(BJ)": [-49.1, -39.4, -32.5], "r²SCAN-D4": [-51.4, -41.2, -34.1], "ωB97M(2)": [-47.9, -38.4, -31.7], "CCSD(T)": [-45.8, -36.6, -30.2]}}, "NH3": {"fastest_at_400_°C": "NH3 → NH2 + H", "log10 of a ceiling on the calculated channels' forward rate per second at 200, 300 and 400 °C": {"ωB97M-V": [-38.2, -29.6, -23.6], "PBE0-D3(BJ)": [-36.8, -28.6, -22.7], "r²SCAN-D4": [-36.3, -28.1, -22.3], "ωB97M(2)": [-38.4, -29.8, -23.8], "CCSD(T)": [-37.9, -29.4, -23.5]}}}}, "simulated_growth": {"about": "Simulated every 25 °C. Growth is the metal's atoms a nm² in the last cycle, and counts from 0.15. It's unlimited, as in chemical vapour deposition, if it's over 30 or if a dose of the precursor by itself still deposits over a quarter as much after 200 to 1,900 s of it, on the shared steps, which lack any traps or routes that this cycle's add. That deposit may then still be changing, by tenfold or more. What one reactant deposits otherwise is named at about that share, and etching is a net loss of the metal. Such rates assume an endless supply of gas. Self-limited growth needn't be saturated, since the cycle may clear the residues that stop a reactant by itself. A window is where growth is self-limited, the metal's share of the deposit is within 9 at.% of the film's, the precursor doesn't go on depositing with its residues, and no foreign solid is named. One is named only if it's favoured at the end of every dose (in unlimited growth, of the precursor's), among the elements and the incomplete set of compounds, nearly all binary, that were calculated. The face also has to hold over one atom a nm² of each of its foreign elements, even if only in whole ligands, so a solid may be favoured within a window too. Of several, the one that gains most for each of its atoms is named, though another may be more stable. All four functionals put every checked deposition from a halide, a carbonyl or RuO4 too far uphill, by about half of its enthalpy's mean size, so a lack of growth, or etching, may be false even where they agree.", "doubt": "RhO2 leaves as fast as its vapour pressure in the model allows at 350 to 400 °C in RPBE. That rate is an upper bound, and the pressure can be several powers of ten off, so any etching, onset or end of growth there is unsure. In rev-vdW-DF2, if it is as volatile as RhI3, RhCl3's dose is over 10,000 times its vapour pressure at 50 to 575 °C, so it would probably just condense there. The model doesn't let it, so any growth there may be false.", "rev-vdW-DF2": {"outcomes": {"50 to 250 °C": "no growth of Rh, with solid RhO2 favoured", "275 to 450 °C": "unlimited growth, with solid RhO2 favoured", "475 to 650 °C": "unlimited growth"}, "°C": [100, 150, 200, 250, 300, 350, 400], "Rh in a cycle": [0, 0, 0, 0, 1.3, 10, 77], "Rh from the precursor alone": [0, 0, 0.014, 0.25, 1.9, 11, 83], "at_250_°C_where_the_cycles_give_no_growth": {"left_on_each_nm2": {"O*": 10, "N*": 7.8}, "most_limiting_step": "2 N* → N2*, in the dose and purge of NH3. Its barrier on the bare face is 2.54 eV. Made ten times faster both ways, it raises the growth a few cycles later from 0.00099 to 0.1, the most of 24 tried that pile up no residue. Over the last 20 of 200 more cycles the mean growth is 0.1 with that haste, and 0.00099 without."}}, "r²SCAN+rVV10": {"outcomes": {"50 to 75 °C": "no growth of Rh", "100 to 125 °C": "no growth of Rh, with solid Rh2O3 favoured", "150 to 175 °C": "no growth of Rh, with solid RhO2 favoured", "200 °C": "no growth of Rh, with solid Rh2O3 favoured", "225 °C": "no growth of Rh, with solid RhO2 favoured", "250 to 300 °C": "no growth of Rh, with solid Rh2O3 favoured", "325 to 425 °C": "unlimited growth, with solid Rh2O3 favoured", "450 to 650 °C": "unlimited growth"}, "°C": [100, 150, 200, 250, 300, 350, 400], "Rh in a cycle": [0, 0, 0, 0, 0.12, 2.5, 5.8], "Rh from the precursor alone": [0, 0, 0, 0.013, 0.33, 1.6, 4.5], "at_300_°C_where_the_cycles_give_no_growth": {"left_on_each_nm2": {"O*": 9.2, "N*": 7.8}, "most_limiting_step": "2 N* → N2*, in the dose and purge of NH3. Its barrier on the bare face is 2.75 eV. Made ten times faster both ways, it raises the growth a few cycles later from 0.12 to 0.91, the most of 15 tried that pile up no residue. Over the last 20 of 200 more cycles the mean growth is 0.91 with that haste, and 0.12 without."}}, "optB88-vdW": {"outcomes": {"50 to 250 °C": "no growth of Rh, with solid RhO2 favoured", "275 to 450 °C": "unlimited growth, with solid RhO2 favoured", "475 to 650 °C": "unlimited growth"}, "°C": [100, 150, 200, 250, 300, 350, 400], "Rh in a cycle": [0, 0, 0, 0.011, 1.1, 7.6, 51], "Rh from the precursor alone": [0, 0, 0.0075, 0.18, 1.3, 8.2, 54], "at_250_°C_where_the_cycles_give_no_growth": {"left_on_each_nm2": {"O*": 9.6, "N*": 7.8}, "most_limiting_step": "2 N* → N2*, in the dose and purge of NH3. Its barrier on the bare face is 2.53 eV. Made ten times faster both ways, it raises the growth a few cycles later from 0.011 to 0.075, the most of 24 tried that pile up no residue. Over the last 20 of 200 more cycles the mean growth is 0.075 with that haste, and 0.011 without."}}, "RPBE": {"outcomes": {"50 to 75 °C": "no growth of Rh", "100 to 275 °C": "no growth of Rh, with solid RhO2 favoured", "300 °C": "unlimited growth, with solid RhO2 favoured", "325 to 650 °C": "unlimited growth"}, "°C": [100, 150, 200, 250, 300, 350, 400], "Rh in a cycle": [0, 0, 0, 0.0096, 0.25, 29, 300], "Rh from the precursor alone": [0.0055, 0.41, 2.0, 5.4, 40, 230, 960], "earlier_cycles_that_did_grow_where_the_last_doesn't,_if_ten_or_more": {"250 °C": 12, "275 °C": 15}, "at_275_°C_where_the_cycles_give_no_growth": {"left_on_each_nm2": {"O*": 8.2, "N*": 5.4}, "most_limiting_step": "NH3* + O* → NH2* + OH*, in the dose and purge of NH3. Its barrier on the bare face is 1.06 eV. Made ten times faster both ways, it raises the growth a few cycles later from 0.037 to 0.29, the most of 14 tried that pile up no residue. Over the last 20 of 200 more cycles the mean growth is 0.15 with that haste, and 0.036 without."}}, "rev-vdW-DF2, if every adsorbate crowds every other": {"50 to 325 °C": "no growth of Rh, with solid RhO2 favoured", "350 to 375 °C": "unlimited growth, with solid RhO2 favoured", "400 to 650 °C": "unlimited growth"}, "rev-vdW-DF2, if a metal atom can join or leave the film with one halogen, as at a kink": {"50 to 250 °C": "no growth of Rh, with solid RhO2 favoured", "275 to 450 °C": "unlimited growth, with solid RhO2 favoured", "475 to 650 °C": "unlimited growth"}}, "one_simulated_cycle": {"about": "Cycle 5 of rev-vdW-DF2's simulation at 275 °C, on each nm². Only the largest amounts are given.", "doses": [{"dose": "RhCl3", "gases_given_off_less_taken_up": {"[RhCl3]2(g)": -0.3, "RhCl3(g)": 0.2, "N2(g)": 0.12, "Cl2(g)": 0.073}, "left_after_its_purge": {"O*": 8.2, "N*": 7.2, "Cl*": 0.54, "RhCl3*": 0.18}}, {"dose": "O2", "gases_given_off_less_taken_up": {"O2(g)": -2.5, "Cl2(g)": 0.27, "RhCl3(g)": 0.14, "N2(g)": 0.12, "[RhCl3]2(g)": 0.019, "NO(g)": 0.0052}, "left_after_its_purge": {"O*": 13, "N*": 6.9}}, {"dose": "NH3", "gases_given_off_less_taken_up": {"H2O(g)": 5.0, "NH3(g)": -3.4, "N2(g)": 1.4, "NO(g)": 0.016}, "left_after_its_purge": {"O*": 8.3, "N*": 7.4}}]}, "simulated_window_up_to_400_°C": {"rev-vdW-DF2": "none", "r²SCAN+rVV10": "none", "optB88-vdW": "none", "RPBE": "none", "agreement": "No functional has one.", "rev-vdW-DF2, if every adsorbate crowds every other": "none", "rev-vdW-DF2, if the steps whose tops weren't found have no barrier": "none", "rev-vdW-DF2, if a metal atom can join or leave the film with one halogen, as at a kink": "none"}}